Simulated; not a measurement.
{"formula": "Ga2O3", "space_group": "C2/m", "property": "the cohesive energy", "method": {"name": "diffusion Monte Carlo on cohesion, starting from the crystal as relaxed in r²SCAN", "program": "QMCPACK 4.4.0; Quantum ESPRESSO 7.5", "as_run": ["QMCPACK calculated the energy by diffusion Monte Carlo, with the nodes of LDA's orbitals, for the structure that r²SCAN relaxed, and moved no atom."], "by_quantity": ["cohesive energy: diffusion Monte Carlo"], "in_general": "Fixed-node diffusion Monte Carlo on LDA's orbitals with ccECP pseudopotentials, extrapolated from two supercells and two time steps, without vibrations or spin–orbit coupling. In our tests this set-up missed twelve simple crystals' measurements without zero-point energy (Goldzak et al., 2022) by 0.05 eV per atom on average and 0.12 at most. r²SCAN's average was 0.06. This set-up missed some compounds of Ti or later groups' metals by up to 0.8. Quantum ESPRESSO gives the crystal's orbitals and size corrections, and QMCPACK its energy. The free atoms are QMCPACK's on PySCF's orbitals, or PySCF's alone for H, Li, Be, Na and Mg. Our own scripts extrapolate the energies.", "caveats": ["In our tests, compounds of Ga, Ge, In, Sn, Pb and Bi, whose pseudopotentials have the outer d shell in the core, were bound from 0.5 eV too strongly to 1.2 too weakly for each such atom, so the cohesive energy of Ga₂O₃ may be off by up to 0.48 eV per atom, beyond its error.", "Spin–orbit coupling, which is left out, lowers the free atoms by about 0.03 eV per atom, by measured or calculated levels, so the cohesive energy of Ga₂O₃ is too high by up to about that much, here and in a functional alike.", "The error is that of the walks' statistics and of the extrapolation from two supercells to an endless crystal, with an allowance for the fixed nodes and the pseudopotentials. That allowance, 0.06 eV per atom, mostly cancels between two forms of one formula. But a run scatters by about 0.02, or about its statistical error where that is larger, and such scatter doesn't cancel."]}, "notes": ["QMCPACK calculated the energy by diffusion Monte Carlo, with the nodes of LDA's orbitals, for the structure that r²SCAN relaxed, and moved no atom.", "The error is that of the walks' statistics and of the extrapolation from two supercells to an endless crystal, with an allowance for the fixed nodes and the pseudopotentials. That allowance, 0.06 eV per atom, mostly cancels between two forms of one formula. But a run scatters by about 0.02, or about its statistical error where that is larger, and such scatter doesn't cancel. The statistical error is a chosen aim, which longer walks would lower."], "caution": "Some of these results are doubtful; see the notes after them.", "values": {"cohesive_energy_by_diffusion_Monte_Carlo_in_eV_per_atom": 5.2, "correction_by_diffusion_Monte_Carlo_to_the_cohesive_energy_in_eV_per_atom": null}, "structure": {"cell": {"a": 12.257, "b": 3.039, "c": 5.808, "beta": 103.8}, "sites": [["Ga", "4i", 0.0905, 0, 0.2948], ["Ga", "4i", 0.3413, 0, 0.1855], ["O", "4i", 0.1642, 0, 0.6091], ["O", "4i", 0.1733, 0, 0.0635], ["O", "4i", 0.4963, 0, 0.7562]], "relaxed_in": "r²SCAN", "starting_structure": "a measured one from the Crystallography Open Database"}, "notes_on_the_results": {"notes": ["Cohesive energy by diffusion Monte Carlo: 5.20 ± 0.08 eV per atom, from free atoms with the same pseudopotentials, without zero-point motion.", "r²SCAN itself gives 4.93 eV per atom. The difference, 0.27, doesn't count as a correction, since this set-up may have a larger error for such a compound.", "The walks were in supercells of 20 and 60 atoms at a time step of 0.025 Ha⁻¹, and in the smaller at 0.05 too. Their cohesive energies were first corrected in LDA, by +0.074 and −0.007 eV per atom for their k-points, and by −0.356 and −0.119 for their size, after Kwee, Zhang and Krakauer (2008). The extrapolation to an endless crystal then changes the larger's by +0.035, and that to no time step by −0.079. The walks' statistics alone give an error of 0.029. In our tests, compounds of Ga, Ge, In, Sn, Pb and Bi, whose pseudopotentials have the outer d shell in the core, were bound from 0.5 eV too strongly to 1.2 too weakly for each such atom, so the cohesive energy of Ga₂O₃ may be off by up to 0.48 eV per atom, beyond its error. Spin–orbit coupling, which is left out, lowers the free atoms by about 0.03 eV per atom, by measured or calculated levels, so the cohesive energy of Ga₂O₃ is too high by up to about that much, here and in a functional alike."], "on_the_method": {"uncertainty_of_the_calculation": {"cohesive energy": "0.08 eV per atom"}}}, "run_times": {"this_calculation": ["Quantum ESPRESSO, LDA ground states without and with the KZK finite-size correction (10 atoms, 128 k-points, 420 Ry cutoff): 2.6 min on 16 vCPUs (Intel Xeon)."]}}